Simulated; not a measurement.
{"material": "amorphous Zn₁O₀.₇₃N₀.₁₈ on monolayer WS₂", "family": "amorphous insulators on monolayer channels", "design": {"channel": "WS2", "host": "Zn", "guest": null, "share": 0.3, "nitrogen": 0.2}, "what": "one periodic stack of amorphous Zn₁O₀.₇₃N₀.₁₈ and monolayer WS₂, with two interfaces", "formula": "W12Zn84H8N16O64S24", "method": "A stack is periodic, with one perfect trigonal prismatic sheet of 12 formula units between the two faces of a film of the insulator. The film was melted and quenched alone by the learned potential PET-MAD, with every mass set to 25 u, and four hydrogens on each face, which extra anions balance (two H₂O in an oxide). Restraints kept it within 21 Å, the anions apart, and each hydrogen on an anion near its face. That potential, with D3's dispersion, laid the sheet on the film and set the stack's height. Then r²SCAN+rVV10 relaxed its atoms for up to about eight steps at Γ, and r²SCAN at one other k-point lined up the sheet and the film's middle by the potentials at their atoms. The insulator's edges are medians over 5 cells of the glass alone, which PET-MAD quenched and r²SCAN relaxed. They are from PBE0 with 1/ε∞ of exact exchange, in one snapshot of PET-MAD's zero-point and 300 K vibrations. The sheet is cut from the 2H crystal, as r²SCAN+rVV10 relaxes that. Its edges are the free sheet's in HSE06, each moved as spin–orbit coupling moves r²SCAN's. The code is our DFT code, but for the crystal, the spin–orbit shifts and the glass's ε∞, which are VASP's.", "check_against_measurements": {"summary": "This method failed its check, against 20 barriers for holes by photoemission on MoS₂ and WS₂ of one or more layers. A change of insulator was 1.31 eV off (root mean square), where 0.5 was allowed and predicting no change gives 1.28. The values were 1.0 eV off, and the worst, one each of TiO₂ and ZnO, 2.5 eV. Three changes of channel on silica were 0.95 eV off, against 0.57. Six conduction edges by internal photoemission were from 0.4 eV too low to 1.4 eV too high. These figures are from before hydrogen was tethered to the anions in the melt. The channel's gap, which the barrier for electrons subtracts, is unchecked, as are the density, the permittivity and the bonds.", "properties": {}}, "caveats": ["The barriers rest on the dipoles of the film's faces, which the potential and the assumed amount of hydrogen set, and the standard errors leave that out. The potential feels no long-range field, and nothing keeps a film unpolarised. So a stack's barriers are for the film's middle, between faces whose own can differ by 2 eV. An insulator that is grown on a sheet may meet it quite differently, and its screening of the sheet's gap isn't included.", "A stack has a gap if r²SCAN gives it over 0.3 eV at its one k-point. The others are averaged in, and the mean is unsound if they are the majority.", "By our own rule, a cell is partly crystallised if its cations' strongest Bragg peak is over half a perfect crystal's. Glassy ones have 0.15 to 0.4 of it, and some lie between.", "The hybrid's gaps of these glasses can miss those of real films by about 2 eV either way. Silica's is 9.9 eV against a measured 8.9 (Afanas'ev and Stesmans, 2000).", "The quick quench leaves defects in some films, such as molecules of water, or silicon with under four anions."], "this_stack": {"electron_barrier_ev": 0.325, "hole_barrier_ev": -0.256, "r2scan_gap_at_one_k_point_ev": 1.044}, "mean_of_all_stacks": {"electron_barrier_ev": 0.245, "hole_barrier_ev": -0.177, "percent_with_a_gap": 100.0}, "partly_crystallised": false, "strongest_bragg_peak_of_the_cations": 0.154, "closest_pair_across_without_hydrogen": {"atoms": "S–O", "angstrom": 2.86}, "hydrogens_on_no_anion": 0, "oxygens_with_two_or_more_hydrogens": 0, "quench_ps": 16.5, "structure_from_learned_potential": {"lattice_angstrom": [[10.97, 0.0, 0.0], [-5.485, 9.5, 0.0], [0.0, 0.0, 27.488]], "sites_fractional": [["W", 0.1747, 0.6641, 0.0611], ["S", 0.8401, 0.3313, 0.0025], ["S", 0.8406, 0.329, 0.1162], ["W", 0.341, 0.998, 0.0608], ["S", 0.0094, 0.6648, 0.0048], ["S", 0.0066, 0.6632, 0.1176], ["W", 0.1722, 0.1628, 0.0604], ["S", 0.8402, 0.8294, 0.0037], ["S", 0.8407, 0.8316, 0.1177], ["W", 0.3404, 0.4982, 0.061], ["S", 0.0076, 0.1636, 0.0028], ["S", 0.0064, 0.1643, 0.1171], ["W", 0.5085, 0.8306, 0.0606], ["S", 0.1746, 0.4991, 0.0039], ["S", 0.1722, 0.4955, 0.1173], ["W", 0.5088, 0.3306, 0.0606], ["S", 0.1735, 0.9968, 0.0041], ["S", 0.1737, 0.9979, 0.1173], ["W", 0.674, 0.6637, 0.061], ["S", 0.3411, 0.3306, 0.0046], ["S", 0.3395, 0.3304, 0.1166], ["W", 0.8408, 0.9973, 0.0601], ["S", 0.507, 0.6626, 0.0044], ["S", 0.5072, 0.6645, 0.1181], ["W", 0.6739, 0.1637, 0.0597], ["S", 0.3411, 0.8301, 0.0043], ["S", 0.3426, 0.8326, 0.1174], ["W", 0.8406, 0.4964, 0.0603], ["S", 0.5061, 0.1638, 0.0032], ["S", 0.5082, 0.1641, 0.1174], ["W", 0.0069, 0.8308, 0.0609], ["S", 0.6742, 0.4976, 0.0035], ["S", 0.676, 0.4978, 0.1174], ["W", 0.0068, 0.33, 0.0595], ["S", 0.6738, 0.9963, 0.0031], ["S", 0.6747, 0.9984, 0.1173], ["Zn", 0.1723, 0.3295, 0.3818], ["O", 0.1199, 0.7292, 0.5718], ["O", 0.8978, 0.593, 0.8996], ["Zn", 0.8801, 0.7334, 0.281], ["Zn", 0.9121, 0.9957, 0.4649], ["Zn", 0.9397, 0.4255, 0.3406], ["O", 0.5512, 0.9176, 0.737], ["O", 0.708, 0.4504, 0.7289], ["O", 0.58, 0.1003, 0.2466], ["Zn", 0.6074, 0.2102, 0.4177], ["Zn", 0.3493, 0.8996, 0.4508], ["Zn", 0.8241, 0.3865, 0.8891], ["Zn", 0.5074, 0.1636, 0.844], ["N", 0.0595, 0.964, 0.4862], ["Zn", 0.0076, 0.0766, 0.7128], ["O", 0.4636, 0.515, 0.835], ["O", 0.7222, 0.1715, 0.6603], ["O", 0.9044, 0.834, 0.5855], ["O", 0.3365, 0.1775, 0.8307], ["Zn", 0.5376, 0.7897, 0.4857], ["Zn", 0.5758, 0.1705, 0.3182], ["Zn", 0.2802, 0.3175, 0.8522], ["N", 0.2407, 0.0739, 0.5971], ["O", 0.9597, 0.5155, 0.8042], ["Zn", 0.1071, 0.8659, 0.7441], ["O", 0.4517, 0.8118, 0.4281], ["O", 0.51, 0.5814, 0.4625], ["O", 0.9666, 0.3432, 0.8872], ["Zn", 0.9022, 0.8366, 0.6538], ["O", 0.7579, 0.3447, 0.3121], ["O", 0.2525, 0.5339, 0.3839], ["Zn", 0.0728, 0.5965, 0.7489], ["Zn", 0.2677, 0.5996, 0.3099], ["O", 0.7296, 0.2025, 0.7635], ["Zn", 0.2156, 0.0647, 0.444], ["O", 0.0551, 0.465, 0.4926], ["Zn", 0.9645, 0.187, 0.8559], ["Zn", 0.8761, 0.1363, 0.6391], ["Zn", 0.0711, 0.3214, 0.5406], ["O", 0.1576, 0.217, 0.3248], ["O", 0.5967, 0.6195, 0.559], ["O", 0.4998, 0.3491, 0.2129], ["Zn", 0.5289, 0.1871, 0.5182], ["Zn", 0.5136, 0.8771, 0.3618], ["N", 0.7945, 0.4922, 0.6075], ["O", 0.8748, 0.7325, 0.4051], ["O", 0.1987, 0.6682, 0.2152], ["Zn", 0.8163, 0.9697, 0.2572], ["Zn", 0.8683, 0.2867, 0.7152], ["O", 0.5056, 0.3493, 0.5177], ["N", 0.6383, 0.1445, 0.5595], ["Zn", 0.8523, 0.5368, 0.6742], ["O", 0.256, 0.3627, 0.5483], ["N", 0.1746, 0.9632, 0.3743], ["Zn", 0.0024, 0.7767, 0.4678], ["O", 0.282, 0.6708, 0.8407], ["Zn", 0.0846, 0.989, 0.5535], ["Zn", 0.3092, 0.1754, 0.3547], ["O", 0.0394, 0.8674, 0.8153], ["N", 0.5856, 0.657, 0.7129], ["Zn", 0.6662, 0.911, 0.8815], ["Zn", 0.2956, 0.7408, 0.6847], ["Zn", 0.3438, 0.2671, 0.5757], ["Zn", 0.2538, 0.9075, 0.5949], ["Zn", 0.6232, 0.489, 0.599], ["Zn", 0.0671, 0.2789, 0.2778], ["N", 0.2944, 0.5853, 0.6508], ["Zn", 0.9405, 0.2813, 0.4469], ["O", 0.0995, 0.1252, 0.8862], ["O", 0.1322, 0.33, 0.8127], ["N", 0.2218, 0.7796, 0.7402], ["Zn", 0.3654, 0.8432, 0.8839], ["Zn", 0.6239, 0.4251, 0.332], ["O", 0.2451, 0.9157, 0.9008], ["Zn", 0.1041, 0.4425, 0.6455], ["Zn", 0.3223, 0.1776, 0.7612], ["Zn", 0.6769, 0.0217, 0.7926], ["N", 0.6094, 0.3855, 0.4028], ["Zn", 0.6241, 0.4958, 0.8472], ["O", 0.368, 0.3751, 0.7372], ["Zn", 0.1848, 0.6557, 0.523], ["O", 0.9758, 0.2949, 0.381], ["O", 0.9648, 0.3032, 0.6002], ["Zn", 0.7471, 0.0998, 0.518], ["Zn", 0.4104, 0.7225, 0.6023], ["O", 0.26, 0.9927, 0.2244], ["O", 0.4385, 0.1556, 0.7078], ["Zn", 0.1794, 0.3331, 0.747], ["O", 0.1762, 0.2338, 0.2277], ["Zn", 0.424, 0.5274, 0.6709], ["Zn", 0.9488, 0.6706, 0.8351], ["N", 0.6979, 0.582, 0.2857], ["Zn", 0.8227, 0.1198, 0.3543], ["O", 0.7551, 0.2573, 0.4665], ["Zn", 0.0317, 0.0114, 0.3418], ["O", 0.2763, 0.4351, 0.905], ["Zn", 0.3615, 0.3454, 0.2719], ["Zn", 0.4853, 0.5663, 0.7695], ["Zn", 0.2137, 0.821, 0.2543], ["Zn", 0.1395, 0.5785, 0.426], ["O", 0.3735, 0.5207, 0.2822], ["Zn", 0.174, 0.0083, 0.8583], ["Zn", 0.6333, 0.8404, 0.6898], ["O", 0.8447, 0.9722, 0.6743], ["Zn", 0.1153, 0.0292, 0.2377], ["Zn", 0.5664, 0.6454, 0.2889], ["Zn", 0.461, 0.3687, 0.446], ["Zn", 0.1076, 0.487, 0.8451], ["Zn", 0.3719, 0.8336, 0.7844], ["Zn", 0.0332, 0.7521, 0.3633], ["O", 0.8362, 0.424, 0.2123], ["Zn", 0.7431, 0.6469, 0.7405], ["O", 0.6289, 0.0809, 0.3683], ["O", 0.5031, 0.7975, 0.911], ["Zn", 0.9231, 0.6599, 0.5729], ["O", 0.9236, 0.7334, 0.7036], ["Zn", 0.8623, 0.8692, 0.821], ["O", 0.4546, 0.3851, 0.6357], ["O", 0.0397, 0.704, 0.2916], ["O", 0.9848, 0.4776, 0.6936], ["Zn", 0.7772, 0.2562, 0.2494], ["O", 0.8825, 0.0009, 0.3895], ["Zn", 0.7234, 0.822, 0.5687], ["Zn", 0.011, 0.5436, 0.2423], ["N", 0.659, 0.3461, 0.8537], ["O", 0.7254, 0.9081, 0.5041], ["Zn", 0.7927, 0.531, 0.4108], ["Zn", 0.702, 0.4725, 0.2327], ["N", 0.3612, 0.814, 0.3092], ["Zn", 0.7689, 0.3073, 0.5992], ["Zn", 0.2618, 0.0876, 0.6656], ["O", 0.3855, 0.8879, 0.6331], ["Zn", 0.5739, 0.0153, 0.6118], ["O", 0.3801, 0.7032, 0.5317], ["O", 0.7675, 0.6667, 0.8125], ["O", 0.9431, 0.1686, 0.4985], ["O", 0.8578, 0.1502, 0.2803], ["O", 0.4904, 0.9839, 0.832], ["O", 0.9789, 0.5636, 0.3904], ["Zn", 0.406, 0.6176, 0.8792], ["Zn", 0.5713, 0.0944, 0.712], ["Zn", 0.6552, 0.556, 0.5011], ["Zn", 0.404, 0.5336, 0.5292], ["Zn", 0.288, 0.9132, 0.3412], ["N", 0.4473, 0.2432, 0.3052], ["Zn", 0.4356, 0.155, 0.2371], ["Zn", 0.7607, 0.8001, 0.3822], ["N", 0.8069, 0.002, 0.8361], ["O", 0.031, 0.261, 0.6996], ["O", 0.4222, 0.0925, 0.4576], ["O", 0.279, 0.2555, 0.4168], ["O", 0.8496, 0.6015, 0.4993], ["Zn", 0.4435, 0.6236, 0.4037], ["Zn", 0.7518, 0.3787, 0.7892], ["N", 0.9547, 0.9293, 0.2767], ["O", 0.6141, 0.8567, 0.6169], ["Zn", 0.499, 0.9077, 0.259], ["Zn", 0.5287, 0.3567, 0.6969], ["O", 0.5863, 0.7438, 0.3538], ["O", 0.1678, 0.7459, 0.4613], ["O", 0.0772, 0.4558, 0.2895], ["Zn", 0.8613, 0.4363, 0.4965], ["O", 0.6202, 0.8308, 0.2401], ["N", 0.156, 0.052, 0.7249], ["H", 0.2054, 0.6873, 0.1809], ["H", 0.6058, 0.7967, 0.2069], ["H", 0.4772, 0.3598, 0.1798], ["H", 0.1874, 0.2675, 0.1947], ["H", 0.2432, 0.9372, 0.9346], ["H", 0.2688, 0.411, 0.9388], ["H", 0.9665, 0.6403, 0.9248], ["H", 0.0956, 0.1303, 0.9212]]}, "structure_after_r2scan": {"lattice_angstrom": [[10.97, 0.0, 0.0], [-5.485, 9.5, 0.0], [0.0, 0.0, 27.488]], "sites_fractional": [["W", 0.1958, 0.6797, 0.06], ["S", 0.8615, 0.3462, 0.001], ["S", 0.8626, 0.3449, 0.1156], ["W", 0.3624, 0.0133, 0.0594], ["S", 0.0302, 0.6799, 0.0029], ["S", 0.0269, 0.679, 0.1164], ["W", 0.1952, 0.1796, 0.0585], ["S", 0.8616, 0.8449, 0.0016], ["S", 0.8619, 0.8466, 0.1162], ["W", 0.3621, 0.5128, 0.0591], ["S", 0.0285, 0.1795, 0.0013], ["S", 0.0279, 0.1796, 0.1155], ["W", 0.5296, 0.8455, 0.0592], ["S", 0.1966, 0.5152, 0.0021], ["S", 0.1942, 0.5107, 0.1162], ["W", 0.5292, 0.3459, 0.0594], ["S", 0.1954, 0.013, 0.0022], ["S", 0.1948, 0.0136, 0.116], ["W", 0.6954, 0.6787, 0.0593], ["S", 0.3639, 0.3467, 0.002], ["S", 0.3602, 0.3455, 0.1156], ["W", 0.8618, 0.0123, 0.0585], ["S", 0.5289, 0.6781, 0.0023], ["S", 0.529, 0.679, 0.1167], ["W", 0.6959, 0.1793, 0.0586], ["S", 0.3628, 0.8457, 0.0028], ["S", 0.3643, 0.848, 0.1165], ["W", 0.8621, 0.5117, 0.059], ["S", 0.5284, 0.1794, 0.0019], ["S", 0.5298, 0.1792, 0.1163], ["W", 0.0285, 0.8464, 0.0592], ["S", 0.6954, 0.5122, 0.0019], ["S", 0.697, 0.513, 0.1163], ["W", 0.0284, 0.3463, 0.0581], ["S", 0.6947, 0.0116, 0.0014], ["S", 0.6965, 0.0132, 0.116], ["Zn", 0.1597, 0.3331, 0.3902], ["O", 0.1111, 0.7263, 0.5757], ["O", 0.9162, 0.5836, 0.8976], ["Zn", 0.878, 0.7448, 0.2823], ["Zn", 0.9194, 0.0063, 0.4591], ["Zn", 0.9347, 0.434, 0.3427], ["O", 0.5382, 0.8999, 0.7364], ["O", 0.7052, 0.4308, 0.7209], ["O", 0.5816, 0.1136, 0.2481], ["Zn", 0.5961, 0.2226, 0.4176], ["Zn", 0.3428, 0.9015, 0.4516], ["Zn", 0.8356, 0.3777, 0.8818], ["Zn", 0.5114, 0.1495, 0.8427], ["N", 0.0602, 0.9748, 0.4874], ["Zn", 0.9791, 0.0538, 0.7252], ["O", 0.4582, 0.497, 0.8359], ["O", 0.7137, 0.1517, 0.6594], ["O", 0.8985, 0.8327, 0.5886], ["O", 0.3374, 0.1613, 0.8332], ["Zn", 0.528, 0.7934, 0.4898], ["Zn", 0.5811, 0.1934, 0.3202], ["Zn", 0.2761, 0.3026, 0.8511], ["N", 0.2221, 0.0655, 0.6019], ["O", 0.9526, 0.4966, 0.7982], ["Zn", 0.1125, 0.8629, 0.7454], ["O", 0.4573, 0.8256, 0.4306], ["O", 0.5044, 0.5872, 0.4625], ["O", 0.9794, 0.3348, 0.8847], ["Zn", 0.907, 0.8325, 0.6573], ["O", 0.7593, 0.3675, 0.3092], ["O", 0.2456, 0.5404, 0.3876], ["Zn", 0.0515, 0.5853, 0.7391], ["Zn", 0.2658, 0.6091, 0.3147], ["O", 0.718, 0.1857, 0.7612], ["Zn", 0.2213, 0.0759, 0.4469], ["O", 0.0367, 0.4648, 0.4987], ["Zn", 0.9619, 0.1711, 0.8511], ["Zn", 0.876, 0.1177, 0.642], ["Zn", 0.0605, 0.3106, 0.5356], ["O", 0.1509, 0.2262, 0.3318], ["O", 0.5953, 0.6117, 0.5562], ["O", 0.5094, 0.358, 0.2153], ["Zn", 0.5409, 0.1875, 0.5161], ["Zn", 0.5176, 0.8949, 0.3647], ["N", 0.7924, 0.4687, 0.5928], ["O", 0.8651, 0.7348, 0.4079], ["O", 0.1956, 0.6804, 0.215], ["Zn", 0.8184, 0.9839, 0.2614], ["Zn", 0.8581, 0.2757, 0.7132], ["O", 0.4849, 0.327, 0.5239], ["N", 0.6304, 0.1181, 0.5574], ["Zn", 0.8419, 0.5165, 0.6626], ["O", 0.2451, 0.3585, 0.5497], ["N", 0.1693, 0.9699, 0.3776], ["Zn", 0.0067, 0.7881, 0.4678], ["O", 0.2792, 0.6537, 0.8381], ["Zn", 0.076, 0.9895, 0.5548], ["Zn", 0.3115, 0.1988, 0.3595], ["O", 0.0326, 0.85, 0.8151], ["N", 0.5828, 0.6424, 0.7134], ["Zn", 0.6524, 0.8937, 0.8751], ["Zn", 0.2885, 0.7235, 0.6859], ["Zn", 0.3282, 0.2545, 0.5766], ["Zn", 0.2457, 0.9049, 0.6002], ["Zn", 0.6093, 0.4516, 0.5809], ["Zn", 0.0741, 0.2932, 0.2824], ["N", 0.2889, 0.5673, 0.6528], ["Zn", 0.8994, 0.2975, 0.4512], ["O", 0.0944, 0.1089, 0.8837], ["O", 0.1309, 0.313, 0.8088], ["N", 0.2128, 0.7646, 0.741], ["Zn", 0.3564, 0.8242, 0.8819], ["Zn", 0.6222, 0.4492, 0.3369], ["O", 0.2231, 0.8799, 0.9], ["Zn", 0.1014, 0.4228, 0.6421], ["Zn", 0.3233, 0.1658, 0.7636], ["Zn", 0.6715, 0.0065, 0.789], ["N", 0.6026, 0.4, 0.4042], ["Zn", 0.6183, 0.4773, 0.8454], ["O", 0.3698, 0.3587, 0.7373], ["Zn", 0.1768, 0.6537, 0.5267], ["O", 0.9656, 0.3047, 0.3876], ["O", 0.9594, 0.2769, 0.5993], ["Zn", 0.7418, 0.067, 0.5218], ["Zn", 0.3975, 0.7073, 0.6035], ["O", 0.2599, 0.9984, 0.2232], ["O", 0.4238, 0.1372, 0.7074], ["Zn", 0.1799, 0.3144, 0.7417], ["O", 0.1817, 0.2469, 0.232], ["Zn", 0.4316, 0.5197, 0.6671], ["Zn", 0.943, 0.6517, 0.8309], ["N", 0.6931, 0.5963, 0.2875], ["Zn", 0.8246, 0.1308, 0.357], ["O", 0.737, 0.3034, 0.4724], ["Zn", 0.0332, 0.0189, 0.3437], ["O", 0.2735, 0.4121, 0.9098], ["Zn", 0.3725, 0.3648, 0.2742], ["Zn", 0.4817, 0.5491, 0.7695], ["Zn", 0.2142, 0.8305, 0.2579], ["Zn", 0.1261, 0.576, 0.4305], ["O", 0.3684, 0.5329, 0.2813], ["Zn", 0.1703, 0.9905, 0.8571], ["Zn", 0.6237, 0.8237, 0.6909], ["O", 0.8346, 0.9531, 0.6787], ["Zn", 0.1212, 0.0411, 0.2408], ["Zn", 0.5621, 0.6614, 0.2884], ["Zn", 0.4648, 0.3785, 0.4537], ["Zn", 0.1031, 0.4721, 0.833], ["Zn", 0.366, 0.8127, 0.7835], ["Zn", 0.0246, 0.7569, 0.366], ["O", 0.8405, 0.4334, 0.2115], ["Zn", 0.7417, 0.6271, 0.7359], ["O", 0.6318, 0.0994, 0.3698], ["O", 0.4963, 0.78, 0.9092], ["Zn", 0.9171, 0.6687, 0.5724], ["O", 0.9226, 0.7078, 0.6994], ["Zn", 0.8549, 0.8498, 0.8187], ["O", 0.4626, 0.3808, 0.6315], ["O", 0.0369, 0.7127, 0.2934], ["O", 0.9731, 0.4592, 0.6855], ["Zn", 0.7809, 0.2655, 0.25], ["O", 0.8752, 0.0015, 0.3879], ["Zn", 0.7146, 0.8096, 0.5739], ["Zn", 0.0115, 0.5534, 0.2451], ["N", 0.6628, 0.334, 0.8514], ["O", 0.7243, 0.8794, 0.5036], ["Zn", 0.7924, 0.5262, 0.4227], ["Zn", 0.7099, 0.4755, 0.2416], ["N", 0.3595, 0.8251, 0.3123], ["Zn", 0.7667, 0.2777, 0.5991], ["Zn", 0.2372, 0.0798, 0.6698], ["O", 0.3748, 0.8732, 0.635], ["Zn", 0.5603, 0.9972, 0.6117], ["O", 0.3706, 0.6936, 0.5335], ["O", 0.7622, 0.6462, 0.8093], ["O", 0.9222, 0.1661, 0.4919], ["O", 0.8611, 0.1649, 0.2832], ["O", 0.4872, 0.9666, 0.8326], ["O", 0.9741, 0.5707, 0.393], ["Zn", 0.3921, 0.5945, 0.8791], ["Zn", 0.5573, 0.0763, 0.7101], ["Zn", 0.6866, 0.6417, 0.4921], ["Zn", 0.4008, 0.525, 0.5301], ["Zn", 0.2862, 0.9253, 0.3444], ["N", 0.4419, 0.2513, 0.3075], ["Zn", 0.431, 0.1624, 0.2408], ["Zn", 0.754, 0.7978, 0.3805], ["N", 0.8015, 0.9865, 0.8323], ["O", 0.0162, 0.2393, 0.7013], ["O", 0.4196, 0.0952, 0.4563], ["O", 0.2789, 0.2683, 0.4223], ["O", 0.8467, 0.6177, 0.4973], ["Zn", 0.4388, 0.636, 0.4047], ["Zn", 0.7416, 0.3649, 0.784], ["N", 0.9572, 0.9417, 0.2775], ["O", 0.6013, 0.8405, 0.6189], ["Zn", 0.4995, 0.9233, 0.2635], ["Zn", 0.5201, 0.3377, 0.6925], ["O", 0.5805, 0.755, 0.3541], ["O", 0.1654, 0.7481, 0.465], ["O", 0.0764, 0.4669, 0.2928], ["Zn", 0.8473, 0.4445, 0.5219], ["O", 0.6213, 0.8467, 0.2433], ["N", 0.1422, 0.0458, 0.7312], ["H", 0.1934, 0.7052, 0.1816], ["H", 0.6092, 0.8153, 0.2098], ["H", 0.4961, 0.3731, 0.1817], ["H", 0.1948, 0.2852, 0.1995], ["H", 0.2322, 0.912, 0.9331], ["H", 0.1776, 0.3921, 0.9148], ["H", 0.0057, 0.6342, 0.9141], ["H", 0.0981, 0.1226, 0.9184]]}, "definitions": "The barrier for holes is the channel's valence edge less the insulator's, and that for electrons is the insulator's conduction edge less the channel's. By our own rule, the glass's valence edge passes over one filled level for every 20 anions, which in oxides usually puts it 0.2 to 0.7 eV under the highest, and with nitrogen can put it further. Its conduction edge passes over up to as many empty levels that are spread over fewer than ten atoms.", "run_times": ["r²SCAN and HSE06 on the channel in our DFT code, 2 runs (3 to 12 atoms): 22 to 28 s each on 16 vCPUs (AMD EPYC, Intel Xeon).", "melt, quench and vibrations of the glass with PET-MAD, 6 runs (147 atoms): 2,649 to 4,424 s each on 4 vCPUs (AMD EPYC).", "r²SCAN relaxation of the glass in our DFT code, with no result: 371 s on 16 vCPUs (AMD EPYC).", "r²SCAN relaxation of the glass in our DFT code, 5 runs (147 atoms): 238 to 810 s each on 16 vCPUs (AMD EPYC, Intel Xeon).", "levels of the glass in our DFT code, once with HSE06 and twice with dielectric-dependent PBE0, 5 runs (147 atoms): 733 to 990 s each on 16 vCPUs (AMD EPYC).", "melt and quench of the film with PET-MAD, 16 runs (172 atoms): 2,183 to 4,288 s each on 4 vCPUs (AMD EPYC).", "relaxation of the sheet on the film with PET-MAD and D3, 16 runs (208 atoms): 386 to 976 s each on 4 vCPUs (AMD EPYC, Intel Xeon).", "r²SCAN+rVV10 relaxation of the stack in our DFT code, 16 runs (208 atoms): 102 to 219 s each on 16 vCPUs (AMD EPYC, Intel Xeon)."]}